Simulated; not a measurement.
{"formula": "Sr2SnO4", "space_group": "P4_2/ncm", "property": "infrared spectrum", "method": {"name": "r²SCAN, from the harmonic vibrations at Γ and the Born charges", "program": "dft", "known_error": "In our tests of r²SCAN on 200 measured infrared and Raman lines of 41 crystals, half of the frequencies were within 1.6% and nine in ten within 7%, soft ones worst, but no intensity was compared with a measurement."}, "notes": ["By symmetry, the optical modes are 5A1g + 3B1g + 5B2g + 10Eg, seen in Raman spectra alone; 7A2u + 12Eu, seen in infrared spectra alone; and 3A1u + 3A2g + 8B1u + 3B2u, seen in neither.", "The lines are at their harmonic, transverse frequencies. Stability away from Γ wasn't calculated. Only some are described one by one, mostly the strongest. Intensities are areas, averaged over directions and for a mole of the formula as it's written. A relative one has the largest as 100, and is null where symmetry forbids the line. Brackets give the direction of the field that is absorbed. Only the main shares of the kinetic energy are given. A line with no motion named may still stretch bonds.", "The values leave out spin–orbit coupling.", "The remaining notes are on the crystal's structure and ground state.", "The gap in r²SCAN is typically 20 to 30% too narrow, by our tests."], "caution": "Some of these results are doubtful; see the notes after them.", "structure": {"origin_choice": 2, "cell": {"a": 5.773, "c": 12.502}, "sites": [["Sr", "8i", 0.0116, 0.0116, 0.1468], ["Sn", "4c", 0, 0, 0.5], ["O", "4a", 0.75, 0.25, 0], ["O", "4e", 0.25, 0.25, 0.4753], ["O", "8i", 0.0364, 0.0364, 0.6628]], "relaxed_in": "r²SCAN", "starting_structure": "a calculated one from the Materials Project"}, "values": {"infrared_active_lines": 19, "strongest_line_cm-1": 253, "its_intensity_km_per_mol": 697, "total_intensity_km_per_mol": 4666, "highest_polar_longitudinal_frequency_cm-1": 735, "lines": [{"frequency_cm-1": 56, "symmetry": "Eg", "relative_intensity": null, "raman_active": true, "kinetic_energy": "O 72%, Sr 28%"}, {"frequency_cm-1": 140, "symmetry": "Eu (⊥ c)", "relative_intensity": 48, "raman_active": false, "kinetic_energy": "Sr 54%, Sn 29%, O 17%"}, {"frequency_cm-1": 253, "symmetry": "Eu (⊥ c)", "relative_intensity": 100, "raman_active": false, "kinetic_energy": "O 83%, Sn 16%"}, {"frequency_cm-1": 264, "symmetry": "Eu (⊥ c)", "relative_intensity": 38, "raman_active": false, "kinetic_energy": "O 79%, Sn 20%"}, {"frequency_cm-1": 280, "symmetry": "Eu (⊥ c)", "relative_intensity": 87, "raman_active": false, "kinetic_energy": "O 79%, Sn 19%"}, {"frequency_cm-1": 344, "symmetry": "A2u (∥ c)", "relative_intensity": 65, "raman_active": false, "kinetic_energy": "O 59%, Sn 39%"}, {"frequency_cm-1": 550, "symmetry": "A2u (∥ c)", "relative_intensity": 95, "raman_active": false, "kinetic_energy": "O 94%", "motion": "stretches Sn–O"}, {"frequency_cm-1": 639, "symmetry": "Eu (⊥ c)", "relative_intensity": 64, "raman_active": false, "kinetic_energy": "O 95%", "motion": "stretches Sn–O"}, {"frequency_cm-1": 686, "symmetry": "Eu (⊥ c)", "relative_intensity": 71, "raman_active": false, "kinetic_energy": "O 95%", "motion": "stretches Sn–O"}, {"frequency_cm-1": 761, "symmetry": "Eg", "relative_intensity": null, "raman_active": true, "kinetic_energy": "O 100%", "motion": "stretches Sn–O"}], "all_absorbing_lines_cm-1": [67, 128, 129, 140, 147, 181, 212, 228, 230, 253, 264, 271, 280, 344, 360, 548, 550, 639, 686], "their_relative_intensities": [0, 0, 2, 48, 21, 32, 7, 16, 2, 100, 38, 4, 87, 65, 15, 0, 95, 64, 71]}, "ground_state": {"method": "r²SCAN", "program": "dft", "energy_above_hull_meV_per_atom": 0, "magnetic_order": "none"}, "notes_on_the_results": {"notes": ["The second strongest line, at 550 cm⁻¹, is 95% as strong as the strongest, so a small error could make them change places.", "The Born charges, as means over directions and each element's atoms, are 2.44 for Sr, 4.06 for Sn and −2.23 for O.", "The remaining notes are on the crystal's structure and ground state.", "The crystal's relaxation began in space group Pccn with 28 atoms in the primitive cell, and ended within 0.03 Å of the higher symmetry of space group P4_2/ncm."]}, "run_times": {"this_property": ["r²SCAN DFPT Γ-point phonons, permittivity and Born charges with their ground state (28 atoms, 24 k-points, 288-point k-mesh for the field's response in a reduced basis): 13 min on 16 vCPUs (AMD EPYC)."]}}